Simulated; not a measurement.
{"step": "IrF6* → IrF5* + F*", "covered_by": "CH3*, 6 in the cell, or 5.8 a nm²", "face": "Ir(111)", "about": "Part of a network of reactions for the thermal atomic layer deposition of Ir on itself. The slab was cut from the crystal at rev-vdW-DF2's lattice (a = 3.859 Å), and is 11.1 Å thick, with its lowest 67% of atoms held. In rev-vdW-DF2's tests of this slab with Cl, CO and an adatom, a finer k-mesh than the energies' moved an energy of adsorption by up to 0.02 eV (1.0%), a wider cell (where the site was the same) by 0.05 eV (2.3%), and more held layers by 0.06 eV (2.9%), where the percentages are of those energies' mean size.", "method": "Plane-wave PAW DFT in our DFT code. rev-vdW-DF2 made the structures and vibrations, from starts that learned potentials proposed, and r²SCAN+rVV10, optB88-vdW and RPBE are single points on those structures. optB88-vdW is close kin to rev-vdW-DF2, so their agreement shows little. RPBE has no dispersion, so it binds large fragments too weakly, to the slab and to each other. A star marks what is adsorbed. Energies are electronic, with no zero-point energy unless they say so. PET-MAD ran with D3 dispersion. The slab is Ir96, with its lowest 64 atoms held, in a cell of 1.03 nm² by 27.5 Å, with a dipole correction. Its k-mesh is 2×2 shifted for structures and 3×3 shifted for energies, which are extrapolated from a Gaussian smearing of 0.2 eV. Each energy had a search for lower electronic states. rev-vdW-DF2's also tested for a magnet, and the other methods have spin only where it found one. In a bond or a structure the slab's atoms are marked (s) and the layer's (l), and z is from the slab's highest atom under the layer alone. Atoms count as bonded within 1.22 times the sum of their covalent radii plus 0.1 Å, and hollows of different stacking aren't told apart. Wavenumbers are with the slab held still, so by the reduced mass the stretch of a bond to one of its atoms is too low, by up to about half where that atom is much the lighter. The layer is held still too, so the stretch of a heavy atom's bond to one of its light atoms can be several times too low. The layer's copies are spectators, and whatever the equation names is added to them. Every structure has that same count, which stay whole on the slab but are arranged anew, and its energy is taken against the layer alone, as its own search arranged it, which needn't be the lowest way. What is added can squeeze the spectators into the rest of a small cell, which can cost more than on a wide face at this coverage. Only a metal atom that is added, bare or in a complex, may bond to spectators, and not if one of its ligands is their like. Any other bond to one counts as another species, and so as another step. Whether such a layer would form, or last at a process's temperature, isn't tested here. Each reactant and product is at its lowest found, in a cell of its own with the whole layer. But IrF6* was sought by landing the free molecule, so a lower form may lie behind a barrier. A path may pass through such a form, and the values still count from the given one.", "the_layer_alone_in_rev-vdW-DF2": {"copies_by_their_bonds": {"C to 1 Ir": 6}}, "search": "The learned potential PET-MAD began 18 scans and 40 guesses with the bonds half made, tried tops in 64 further arrangements of the spectators, and refined the lowest. DFT tried 3 of its lowest paths, and a lower one may exist. Moves between sites, of the spectators too, are taken to be faster than the step.", "known_errors": ["Against 15 barriers of small molecules on Ru, Rh, Ir and NiAl, derived from measurements (three are those of functionals that match molecular beams, one of them RPBE), the mean absolute error was 0.41 eV (46% of the mean size) in rev-vdW-DF2, 0.50 (55%) in r²SCAN+rVV10, 0.35 (39%) in optB88-vdW and 0.16 (18%) in RPBE. On average rev-vdW-DF2 put the 7 from the gas 0.56 eV (77%) too low, the 5 splittings on the surface 0.29 eV (31%) too low and the 3 recombinations 0.28 eV (22%) too high. In rev-vdW-DF2, 29 differences between them of over 0.2 eV (0.87 on average) were 58% off, and 86% had the right sign. So rev-vdW-DF2 missed our pass mark (0.2 eV and 25%, with differences under 50% off and 85% right in sign). RPBE met it. Trends between faces are barely tested. No measured case had a halogen, a precursor or a large ligand, or was on Mo or a silicide.", "In all 26 whole reactions that were checked against tabulated enthalpies (of metal halides, carbonyls and RuO₄), all four methods put the way from the gaseous precursor to the film too far uphill, by a mean 1.6 to 1.9 eV a molecule (47% to 57% of the mean size). Their spread doesn't show this error, and how it's shared among the steps is unknown.", "That check is of clean faces. Among spectators only two values were checked, water's binding among O on Ru and CO's barrier to burning among O on Rh (with 0.44 of a layer, against the measured 0.5), and the mean absolute error was 0.18 eV (20% of the mean size) in rev-vdW-DF2, 0.33 (37%) in r²SCAN+rVV10, 0.18 (21%) in optB88-vdW and 0.27 (30%) in RPBE. These are too few for a pass.", "A lower arrangement may exist. A fragment that is no step's reactant has seldom had such a start.", "Of 161 random states and tops on covered faces, a search twice as long from another seed found one lower by over 0.1 eV for 29 (18%), by 1.12 eV at most, and only a higher one for 25. It found one for 1 of the 2 that had none.", "In 14 random cases with no spin in the narrower cells, VASP's r²SCAN+rVV10 gave the saddles' heights over their two ends within 0.008 eV of this program's on average (1.0% of their mean size), and 0.04 eV at worst."], "outcome": "The top is a saddle that was converged on DFT's forces, with a negative curvature along its mode. DFT relaxations from its two sides gave the structures before and after it. Those could stop at 0.05 eV/Å, so either may be a shelf and no true minimum.", "top_above_the_reactants_eV": {"covered": {"rev-vdW-DF2": 0.32, "r²SCAN+rVV10": 0.28, "optB88-vdW": 0.38, "RPBE": 0.78, "range": "0.50 eV, 114% of their mean size (0.10 eV without RPBE)"}, "clean": {"rev-vdW-DF2": 0.17, "r²SCAN+rVV10": 0.16, "optB88-vdW": 0.18, "RPBE": 0.47}}, "top_above_the_free_molecule_eV": {"covered": {"rev-vdW-DF2": -2.3, "r²SCAN+rVV10": -3.04, "optB88-vdW": -2.45, "RPBE": 0.06, "range": "3.10 eV, 158% of their mean size (0.74 eV without RPBE)", "signs": "differ, but only by RPBE's"}, "clean": {"rev-vdW-DF2": -2.17, "r²SCAN+rVV10": -2.75, "optB88-vdW": -2.34, "RPBE": -0.74}}, "rise_of_the_top_from_the_clean_face_eV": {"rev-vdW-DF2": -0.13, "r²SCAN+rVV10": -0.28, "optB88-vdW": -0.11, "RPBE": 0.79, "range": "1.07 eV, 327% of their mean size (0.17 eV without RPBE)", "signs": "differ, but only by RPBE's"}, "entrance": "PET-MAD pressed the molecule through the layer onto the slab and lifted it off in several ways, and DFT relaxed only the highest point of the lowest one or two, with the height of its centre held and springs that keep its bonds from stretching far, which can raise it. A point whose layer then moved by over 0.8 Å is passed over, so the easiest way in may be lower. It lay 3.8 Å from the slab, and at -1.13 eV against the free molecule in rev-vdW-DF2. So no clear barrier over the gas was seen, but the potential may hide one further in. The layer moved by up to 0.6 Å in that relaxation, so a point further in may lie higher.", "rates": {"about": "By transition-state theory, at kT/h over the highest in free energy of the top and the two sides, with no tunnelling, diffusion or count of equivalent paths. Where two fragments meet, a constant is per site, and is to be multiplied by both coverages. The adsorbate's atoms vibrate harmonically on a rigid slab, with imaginary modes and those under 50 cm⁻¹ raised to that, which understates the entropy of what is loosely bound. They leave out the layer's own vibrations and the entropy of its arrangements. The products apart have no energy here, so no rise to them is counted.", "°C": [200, 300, 400], "forward": {"rev-vdW-DF2_zero_point_change_to_the_top_eV": -0.01, "rev-vdW-DF2_prefactor_over_the_top_at_300_°C_per_s": "1.5e+12", "log10_rate_constant_per_s": {"rev-vdW-DF2": [8.9, 9.4, 9.9], "r²SCAN+rVV10": [9.2, 9.7, 10.1], "optB88-vdW": [8.2, 8.9, 9.4], "RPBE": [3.9, 5.4, 6.4], "range": [5.3, 4.3, 3.7], "range_without_RPBE": [1.0, 0.8, 0.7]}}, "from_the_gas": {"about": "Of an ideal gas that is trapped at every collision, and then either leaves or takes this step, on 15 sites a nm². It assumes a free way to where the path begins, which may be a ready hole in the layer, so the real chance may be orders of magnitude lower.", "collisions_per_site_and_s_at_10_Pa": [4600.0, 4200.0, 3900.0], "log10_chance_per_collision_if_the_way_in_is_free": {"rev-vdW-DF2": [0.0, 0.0, 0.0], "r²SCAN+rVV10": [0.0, 0.0, 0.0], "optB88-vdW": [0.0, 0.0, 0.0], "RPBE": [-5.8, -5.6, -5.3], "range": [5.8, 5.6, 5.3], "range_without_RPBE": [0.0, 0.0, 0.0]}}}, "in_rev-vdW-DF2": {"apart": {"IrF6*": "F to 1 Ir (×3)"}, "along_the_path": {"before": {"eV_against_the_top_on_the_structures_mesh": -0.23, "parting_Ir1–F3_Å": 2.14, "bonded": "Ir to 1 Ir; F to 1 Ir (×3)"}, "top": {"eV_against_the_top_on_the_structures_mesh": 0.0, "parting_Ir1–F3_Å": 2.85, "bonded": "Ir to 1 Ir; F to 1 Ir (×3)"}, "after": {"eV_against_the_top_on_the_structures_mesh": 0.0, "parting_Ir1–F3_Å": 3.0, "bonded": "Ir to 1 Ir; F to 1 Ir (×3)"}}, "at_the_top": {"bonds_to_the_slab_Å": {"Ir1–Ir(s)": [2.5], "F3–Ir(s)": [1.95], "F4–Ir(s)": [2.12], "F6–Ir(s)": [2.11]}, "own_bonds_Å": {"Ir1–F2": 1.9, "Ir1–F4": 2.11, "Ir1–F5": 1.9, "Ir1–F6": 2.11, "Ir1–F7": 1.92}, "bader_charge_e": -1.63, "bader_charges_e": {"Ir1": 1.69, "F2": -0.53, "F3": -0.57, "F4": -0.59, "F5": -0.53, "F6": -0.59, "F7": -0.51}, "work_function_eV": {"the_layer_alone": 4.97, "with_it": 6.31}, "wavenumbers_cm-1": "36 69 76 132 133 140 152 174 191 235 255 257 283 361 367 390 394 507 541 583 603", "to_the_nearest_spectators_Å": ["F5–H(l) 2.23", "F2–H(l) 2.24", "F3–C(l) 2.68"], "structure_Å": "Ir1 0.00 0.00 2.42; F2 1.02 1.37 3.24; F3 2.79 0.00 1.83; F4 -1.04 -1.76 1.90; F5 1.03 -1.37 3.23; F6 -1.04 1.76 1.90; F7 -1.42 0.00 3.71; Ir(s) 0.21 -0.01 -0.08; Ir(s) 2.93 0.00 -0.12; Ir(s) -1.17 -2.33 -0.13; Ir(s) -1.17 2.33 -0.13; H(l) 0.89 -3.38 2.26; H(l) 0.91 3.39 2.27; C(l) 3.88 -2.44 2.04"}}, "doubts": ["Some of these results are doubtful; see the notes after them."], "notes_on_the_results": {"doubts": ["On a rigid slab the saddle has no imaginary mode, so its lowest one is left out of the rates."]}, "run_times": ["a search for a fragment's layers with the learned potential PET-MAD (152 atoms): 4,405 s on 16 vCPUs (AMD EPYC).", "anneals by molecular dynamics, and relaxations with a learned potential, and not DFT (120 atoms): 100 s on one shared H100.", "relaxations with a learned potential, and not DFT (120 atoms): 1 s on one shared H100.", "rev-vdW-DF2 relaxation of a slab in our DFT code, 4 runs (120 atoms): 123 to 158 s each on 16 vCPUs (AMD EPYC).", "rev-vdW-DF2 single point on a slab in our DFT code, with a search for lower electronic states, 3 runs (120 to 127 atoms): 128 to 616 s each on 16 vCPUs (AMD EPYC, Intel Xeon).", "a search for a fragment's poses with the learned potential PET-MAD (103 atoms): 430 s on 16 vCPUs (AMD EPYC).", "a search for a step's saddles with the learned potential PET-MAD, 2 runs (103 to 127 atoms): 902 to 3,622 s each on 16 vCPUs (AMD EPYC, Intel Xeon).", "a search for a fragment's poses among spectators with the learned potential PET-MAD (127 atoms): 1,059 s on 16 vCPUs (Intel Xeon).", "rev-vdW-DF2 search for a saddle and its ends in our DFT code, with the learned potential PET-MAD choosing the steps (127 atoms): 1,410 s on 16 vCPUs (Intel Xeon).", "r²SCAN+rVV10 single point on a slab in our DFT code, with a search for lower electronic states, 2 runs (120 to 127 atoms): 218 to 404 s each on 16 vCPUs (AMD EPYC, Intel Xeon).", "optB88-vdW single point on a slab in our DFT code, with a search for lower electronic states, 2 runs (120 to 127 atoms): 72 to 82 s each on 16 vCPUs (AMD EPYC).", "RPBE single point on a slab in our DFT code, with a search for lower electronic states, 2 runs (120 to 127 atoms): 60 to 107 s each on 16 vCPUs (AMD EPYC, Intel Xeon).", "rev-vdW-DF2 force constants of an adsorbate by finite differences in our DFT code, 2 runs (127 atoms): 482 to 1,856 s each on 16 vCPUs (AMD EPYC, Intel Xeon)."]}